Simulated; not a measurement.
{"reaction": "CuCl(OH2) → CuCl + H2O", "what": "Loss of OH2 from aquachlorocopper as a neutral molecule, in the gas", "ligands": {"OH2": "aqua"}, "about": "Each species is calculated as one uncharged molecule in vacuum, in its lowest form found, whatever its form in a real solid, liquid or vapour. Molecules are chosen to fill series, and some have never been made.", "series": ["Loss of OH2 from MCl(OH2) as a neutral molecule, in the gas", "Loss of L from CuClL as a neutral molecule, in the gas", "Loss of OH2 from Cu(OH2)Z as a neutral molecule, in the gas"], "method": {"program": "The DFT code, in Gaussian basis sets, with all electrons and scalar relativity (X2C).", "structures": "Shapes, conformers and spins were searched with the learned potential OrbMol-v2. The lowest few of each spin were then relaxed in PBE0-D3(BJ), which also gave the harmonic vibrations. That used x2c-TZVPPall on C and H, and the energies' basis on other atoms.", "energies": "Single points on those structures, each with a search for lower electronic states, in x2c-TZVPPall (quadruple zeta from K on) with added diffuse functions, and with no counterpoise correction. Open shells are unrestricted, and so is a singlet where that lowers it. Each species has the spin that is lowest in ωB97M-V, which is the main method. ωB97M(2) is a double hybrid. Its second-order term can fail badly for a partly filled d shell, above all in the first row.", "CCSD(T)": "On restricted Hartree–Fock orbitals, in x2c-TZVPPall, plus MP2's change on going to x2c-QZVPPall with added diffuse functions. Hf to Hg instead have cc-pwCVTZ-PP and cc-pwCVQZ-PP, with core potentials. The valence is correlated, with any shells just under it, and the rest is frozen. It isn't extrapolated to a complete basis.", "thermal_terms": "An ideal gas at 1 bar, of rigid rotors with PBE0-D3(BJ)'s unscaled harmonic vibrations. The entropy of modes under about 100 cm⁻¹ is damped by Grimme's formula. Only one conformer counts, so entropies and free energies of floppy molecules are rough. All the methods share these terms, and the spin–orbit shift.", "charges_and_bond_orders": "Intrinsic charges and spin populations come from the DFT code's own form of intrinsic atomic orbitals, and bond orders are Wiberg–Mayer indices in similar orbitals.", "spin_orbit_coupling": "Only degenerate radicals' first-order lowering is counted, from their PBE0 orbitals, or for a free atom from the DFT code's built-in PBE atom."}, "check_against_measurements": "On 25 measured binding enthalpies of neutral ligands (mostly CO on transition metals, and amines and ethers on group 13), ωB97M-V is off by a mean of 13 kJ/mol (12%), and misses the marks that were set beforehand. Its changes between like molecules are 52% off, and 23 of the 27 clear ones have the right sign. The other methods' mean errors are PBE0-D3(BJ) 14% (a miss), r²SCAN-D4 17% (a miss), ωB97M(2) 27% (a miss), CCSD(T) 9.9% on 18. CCSD(T)'s leaves out 2 cases with a free Cu atom or opposed spins, withheld by a rule made after this check showed that such values can be far off.", "check_of_the_search": "Of 139 random reactions that were searched again, with 2.5 times the effort and other random starts, 0 of 263 species and 2 of 32 saddles came out over 4 kJ/mol lower. The largest fall in a barrier was 41 kJ/mol (13%). The reaction enthalpies moved by a mean of 0.1 kJ/mol (0.04%). That leaves out 1 whose repeat hadn't ended.", "products_less_reactants": {"enthalpy_at_298_K_kJ_per_mol": {"ωB97M-V": 111.1, "PBE0-D3(BJ)": 112.7, "r²SCAN-D4": 130.9, "ωB97M(2)": 129.3, "CCSD(T)": 126.5}, "agreement": "The 5 values agree on its sign. They span 20 kJ/mol, or 18% of ωB97M-V's.", "its_parts_kJ_per_mol": {"ωB97M-V electronic energy": 117.5, "spin–orbit shift": 0.0, "PBE0-D3(BJ) zero-point energy": -9.4, "heating to 298 K": 3.0}, "PBE0-D3(BJ)_entropy_at_298_K_J_per_mol_K": 124, "ωB97M-V_Gibbs_energy_at_1_bar_kJ_per_mol": {"298 K": 74, "500 K": 49, "700 K": 24}, "D3(BJ)_dispersion's_part_of_PBE0's_value_kJ_per_mol": 3.1}, "the_broken_bond_in_PBE0-D3(BJ)": {"ligand": "OH2", "distances_Å": {"Cu–O": 1.928}, "bond_order": 0.23, "relaxed_force_constant_N_per_m": 133, "ligand's_intrinsic_charge_e": 0.11, "ligand's_Bader_charge_e": 0.08, "electronic_energy_to_part_the_unrelaxed_fragments_kJ_per_mol": 120, "their_relaxation_afterwards_kJ_per_mol": {"the rest": 0, "the ligand": 0}}, "ceilings_on_the_rate": {"method": "A rough ceiling, as no path was searched: the equilibrium constant, times the rate at which the two products would rejoin if every collision of hard spheres 5 Å across did so, and at most kT/h. A barrier to rejoining, a change of spin or the need to line up makes the real rate lower, perhaps by powers of ten. It's the forward rate alone, in the high-pressure limit, so a small molecule at a reactor's pressure can be far slower, and a surface far faster. The rates aren't checked against measurements, and an error of 10 kJ/mol changes one 8-fold at 300 °C. The methods share their entropies, whose error can be tenfold too, and isn't in the spread.", "200 °C": {"log10_of_the_rate_per_s": {"ωB97M-V": 4.3, "PBE0-D3(BJ)": 4.1, "r²SCAN-D4": 2.1, "ωB97M(2)": 2.2, "CCSD(T)": 2.6}, "spread_across_methods_in_powers_of_ten": 2.2, "in_ωB97M-V": {"set_by": "the products' parting", "ΔH_kJ_per_mol": 110, "log10_of_the_prefactor_of_exp(−ΔH/RT)_per_s": 16.4}}, "300 °C": {"log10_of_the_rate_per_s": {"ωB97M-V": 6.4, "PBE0-D3(BJ)": 6.2, "r²SCAN-D4": 4.6, "ωB97M(2)": 4.7, "CCSD(T)": 5.0}, "spread_across_methods_in_powers_of_ten": 1.8, "in_ωB97M-V": {"set_by": "the products' parting", "ΔH_kJ_per_mol": 109, "log10_of_the_prefactor_of_exp(−ΔH/RT)_per_s": 16.3}}, "400 °C": {"log10_of_the_rate_per_s": {"ωB97M-V": 7.8, "PBE0-D3(BJ)": 7.7, "r²SCAN-D4": 6.3, "ωB97M(2)": 6.4, "CCSD(T)": 6.6}, "spread_across_methods_in_powers_of_ten": 1.5, "in_ωB97M-V": {"set_by": "the products' parting", "ΔH_kJ_per_mol": 108, "log10_of_the_prefactor_of_exp(−ΔH/RT)_per_s": 16.2}}}, "species": [{"species": "CuCl(OH2)", "name": "aquachlorocopper", "formula": "H2ClCuO", "spin": "singlet", "starts_relaxed": {"by the learned potential": 40, "by DFT, until clearly higher": 3}, "in_PBE0-D3(BJ)": {"bonds_to_the_centre": [{"ligand": "Cl", "count": 1, "distances_Å": {"Cu–Cl": 2.051}, "bond_order": 0.6, "relaxed_force_constant_N_per_m": 236, "ligand's_intrinsic_charge_e": -0.65}, {"ligand": "OH2", "count": 1, "distances_Å": {"Cu–O": 1.928}, "bond_order": 0.23, "relaxed_force_constant_N_per_m": 133, "ligand's_intrinsic_charge_e": 0.11}], "angles_degrees": {"Cl–Cu–O": [180]}, "centre's_charge_e": {"intrinsic": 0.54, "Bader": 0.54}, "dipole_moment_D": 8.18, "highest_filled_level_eV": -6.77, "orbital_gap_eV": 5.08, "zero_point_energy_kJ_per_mol": 68.6, "entropy_at_298_K_J_per_mol_K": 302, "strongest_harmonic_infrared_bands_[cm⁻¹,km/mol]": [[431, 218], [463, 38], [1634, 94], [3829, 58], [3919, 159]], "atoms_Å": "Cu 0.000 0.000 0.000; Cl 1.930 -0.533 -0.443; O -1.815 0.499 0.418; H -2.480 -0.131 0.127; H -1.979 0.667 1.350"}}, {"species": "CuCl", "name": "copper monochloride", "formula": "ClCu", "spin": "singlet", "spins_tried": ["singlet", "triplet"], "starts_relaxed": {"by the learned potential": 14, "by DFT, until clearly higher": 2}, "in_PBE0-D3(BJ)": {"bonds_to_the_centre": [{"ligand": "Cl", "count": 1, "distances_Å": {"Cu–Cl": 2.05}, "bond_order": 0.71, "relaxed_force_constant_N_per_m": 229, "ligand's_intrinsic_charge_e": -0.6}], "centre's_charge_e": {"intrinsic": 0.6, "Bader": 0.56}, "dipole_moment_D": 4.89, "highest_filled_level_eV": -7.52, "orbital_gap_eV": 4.52, "zero_point_energy_kJ_per_mol": 2.5, "entropy_at_298_K_J_per_mol_K": 237, "strongest_harmonic_infrared_bands_[cm⁻¹,km/mol]": [[414, 19]], "atoms_Å": "Cu 0.000 0.000 0.000; Cl -1.298 -1.571 -0.228"}}, {"species": "H2O", "name": "water", "formula": "H2O", "smiles": "O", "spin": "singlet"}], "run_times": ["search over shapes, conformers and spins, with the learned potential OrbMol-v2, 3 runs (2 to 5 atoms): 13 to 34 s each on 4 vCPUs (AMD EPYC).", "PBE0-D3(BJ) relaxations and vibrations, in the DFT code, 3 runs (2 to 5 atoms): 7 to 120 s each on 4 vCPUs (AMD EPYC).", "single points in four functionals, with PBE0's charges and bond orders, in the DFT code, 3 runs (2 to 5 atoms): 13 to 79 s each on 4 vCPUs (AMD EPYC).", "CCSD(T) in a triple-zeta basis, and MP2 in a quadruple-zeta one, in the DFT code (5 atoms): 21 s on 8 vCPUs (AMD EPYC).", "CCSD(T) in a triple-zeta basis, and MP2 in a quadruple-zeta one, in the DFT code, 2 runs (2 to 3 atoms): 3 to 8 s each on 4 vCPUs (AMD EPYC).", "PBE0-D3(BJ) single points of the two unrelaxed fragments, in the DFT code (2 atoms): 11 s on 4 vCPUs (AMD EPYC)."]}